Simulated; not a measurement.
{"step": "Ir(CH3C(O)CHC(CH2)O)(C2H4)2* → Ir(C2H4)2* + CH3C(O)CHC(CH2)O*", "face": "Ir(100)", "about": "Part of a network of reactions for the thermal atomic layer deposition of Ir on itself. The slab was cut from the crystal at rev-vdW-DF2's lattice (a = 3.859 Å), and is 7.7 Å thick, with its lowest 60% of atoms held. In rev-vdW-DF2 its surface energy is 22% above that of the lowest face that was tried, (111). In rev-vdW-DF2's tests of this slab with Cl, CO and an adatom, a finer k-mesh than the energies' moved an energy of adsorption by up to 0.009 eV (0.5%), a wider cell (where the site was the same) by 0.02 eV (0.9%), and more held layers by 0.06 eV (3.3%), where the percentages are of those energies' mean size. This face is as it was cut. A real clean Ir(100) takes on a denser, nearly hexagonal top layer, which many adsorbates undo, and which wasn't calculated.", "method": "Plane-wave PAW DFT in our DFT code. rev-vdW-DF2 made the structures and vibrations, from starts that learned potentials proposed, and r²SCAN+rVV10, optB88-vdW and RPBE are single points on those structures. optB88-vdW is close kin to rev-vdW-DF2, so their agreement shows little, and RPBE has no dispersion, so it binds large fragments too weakly. A star marks what is adsorbed. Each fragment is alone in its cell on a clean face, where a film that grows is crowded and rough. Energies are electronic, with no zero-point energy unless they say so. The slab is Ir125, with its lowest 75 atoms held, in a cell of 1.86 nm² by 25 Å, with a dipole correction. Its k-mesh is 2×2 shifted for structures and 3×3 shifted for energies, which are extrapolated from a Gaussian smearing of 0.2 eV. Each energy had a search for lower electronic states. rev-vdW-DF2's also tested for a magnet, and the other methods have spin only where it found one. Wavenumbers are with the slab held still, so by the reduced mass the stretch of a bond to one of its atoms is too low, by up to about half where that atom is much the lighter. Reactants and products are each at their lowest found, and apart, from runs that aren't among those timed here. Atoms count as bonded within 1.22 times the sum of their covalent radii plus 0.1 Å, and hollows of different stacking aren't told apart.", "search": "The learned potential PET-MAD began 32 scans, and refined the lowest, which it also tried at 24 other places. Another learned potential climbed from 32 copies of the lowest tops. DFT tried 3 of the lowest paths, and a lower one may exist. Moves between sites and conformers are taken to be faster than the step. One calculator jumped between all these structures, which is the likely cause of any warning on its trajectory's energy.", "known_errors": ["Against 15 barriers of small molecules on Ru, Rh, Ir and NiAl, derived from measurements (three are those of functionals that match molecular beams, one of them RPBE), the mean absolute error was 0.41 eV (46% of the mean size) in rev-vdW-DF2, 0.50 (55%) in r²SCAN+rVV10, 0.35 (39%) in optB88-vdW and 0.16 (18%) in RPBE. On average rev-vdW-DF2 put the 7 from the gas 0.56 eV (77%) too low, the 5 splittings on the surface 0.29 eV (31%) too low and the 3 recombinations 0.28 eV (22%) too high. In rev-vdW-DF2, 29 differences between them of over 0.2 eV (0.87 on average) were 58% off, and 86% had the right sign. So rev-vdW-DF2 missed our pass mark (0.2 eV and 25%, with differences under 50% off and 85% right in sign). RPBE met it. Trends between faces are barely tested. No measured case had a halogen, a precursor or a large ligand, or was on Mo or a silicide.", "In all 26 whole reactions that were checked against tabulated enthalpies (of metal halides, carbonyls and RuO₄), all four methods put the way from the gaseous precursor to the film too far uphill, by a mean 1.6 to 1.9 eV a molecule (47% to 57% of the mean size). Their spread doesn't show this error, and how it's shared among the steps is unknown.", "A random 162 steps were searched again on PET-MAD alone, about three times as hard and from another seed. In rev-vdW-DF2 its top was over 0.1 eV lower (about 14% of a typical barrier) in 24, and that much higher in 11. Only 10 of the lower ones were converged saddles that lead to the products, and those were at most 0.5 eV lower.", "As a test of the program alone, VASP made r²SCAN+rVV10 single points on the same structures for 1099 steps of smaller fragments without spin. Its barriers differed from our DFT code's by a mean 0.004 eV (0.6% of their mean size), and by at most 0.03."], "outcome": "The top is a saddle that was converged on DFT's forces, with a negative curvature along its mode. DFT relaxations from its two sides gave the structures before and after it. Those could stop at 0.05 eV/Å, so either may be a shelf and no true minimum. The Ir–O distance is already 2.38 Å in the minimum before this saddle, as such a bond is stretched in the reactant too. DFT also followed that first stretch, and its top lies 0.03 eV lower in rev-vdW-DF2, though that is no converged saddle.", "top_above_the_reactants_eV": {"rev-vdW-DF2": 0.21, "r²SCAN+rVV10": 0.16, "optB88-vdW": 0.22, "RPBE": 0.39, "range": "0.23 eV, 94% of their mean size (0.06 eV without RPBE)"}, "reaction_energy_eV": {"rev-vdW-DF2": -0.87, "r²SCAN+rVV10": -1.02, "optB88-vdW": -0.77, "RPBE": -0.58, "range": "0.44 eV, 54% of their mean size (0.25 eV without RPBE)", "signs": "agree"}, "rates": {"about": "By transition-state theory, at kT/h over the highest in free energy of the top and the two sides, with no tunnelling, diffusion or count of equivalent paths. Where two fragments meet, a constant is per site, and is to be multiplied by both coverages. The adsorbate's atoms vibrate harmonically on a rigid slab, with imaginary modes and those under 50 cm⁻¹ raised to that, which understates the entropy of what is loosely bound.", "°C": [200, 300, 400], "forward": {"rev-vdW-DF2_zero_point_change_to_the_top_eV": 0.01, "rev-vdW-DF2_prefactor_over_the_top_at_300_°C_per_s": "3.8e+12", "log10_rate_constant_per_s": {"rev-vdW-DF2": [10.2, 10.6, 10.9], "r²SCAN+rVV10": [10.7, 11.1, 11.3], "optB88-vdW": [10.1, 10.5, 10.8], "RPBE": [8.3, 9.1, 9.6], "range": [2.4, 2.0, 1.7], "range_without_RPBE": [0.6, 0.6, 0.5]}}, "backward": {"rev-vdW-DF2_zero_point_change_to_the_top_eV": -0.02, "rev-vdW-DF2_prefactor_over_the_top_at_300_°C_per_s": "3.9e+13", "log10_rate_constant_per_s": {"rev-vdW-DF2": [2.2, 4.2, 5.7], "r²SCAN+rVV10": [1.1, 3.3, 4.9], "optB88-vdW": [3.2, 5.0, 6.3], "RPBE": [3.4, 5.2, 6.5], "range": [2.3, 1.9, 1.6], "range_without_RPBE": [2.1, 1.7, 1.4]}}}, "in_rev-vdW-DF2": {"apart": {"Ir(CH3C(O)CHC(CH2)O)(C2H4)2*": "Ir to 4 Ir; C to 2 Ir; H to 1 Ir; C to 1 Ir (×2); O to 1 Ir", "Ir(C2H4)2*": "Ir to 4 Ir; C to 1 Ir (×2)", "CH3C(O)CHC(CH2)O*": "C to 1 Ir (×3); O to 2 Ir (×2)"}, "along_the_path": {"before": {"eV_against_the_top_on_the_structures_mesh": -0.03, "parting_Ir1–O26_Å": 2.38, "bonded": "Ir to 4 Ir; C to 2 Ir; H to 1 Ir; C to 1 Ir (×2); O to 1 Ir"}, "top": {"eV_against_the_top_on_the_structures_mesh": 0.0, "parting_Ir1–O26_Å": 2.68, "bonded": "Ir to 4 Ir; C to 2 Ir; H to 1 Ir; C to 1 Ir (×2); O to 2 Ir"}, "after": {"eV_against_the_top_on_the_structures_mesh": -0.02, "parting_Ir1–O26_Å": 3.2, "bonded": "Ir to 4 Ir; C to 2 Ir; H to 1 Ir; C to 1 Ir (×3); O to 2 Ir"}}, "at_the_top": {"bonds_to_the_slab_Å": {"Ir1–Ir(s)": [2.64, 2.65, 2.66, 2.68], "C5–Ir(s)": [2.13, 2.43], "H6–Ir(s)": [1.85], "C14–Ir(s)": [2.14], "O18–Ir(s)": [2.17, 2.31], "C19–Ir(s)": [2.16]}, "own_bonds_Å": {"Ir1–C2": 2.14, "C2–C5": 1.49, "C5–H6": 1.2, "Ir1–C8": 2.19, "Ir1–C11": 2.16, "C8–C11": 1.41, "C14–C17": 1.45, "C17–O18": 1.34, "C17–C19": 1.47, "C19–C21": 1.49, "C21–C22": 1.51, "C21–O26": 1.24}, "bader_charge_e": -0.48, "bader_charges_e": {"Ir1": 0.31, "C2": -0.09, "C5": -0.18, "C8": -0.09, "C11": -0.11, "C14": -0.11, "C17": 0.59, "O18": -1.02, "C19": -0.13, "C21": 0.93, "C22": -0.01, "O26": -1.11}, "work_function_eV": {"clean": 5.81, "with_it": 4.88}, "d_band_centre_of_the_bonded_atoms_when_clean_eV": -2.03, "largest_move_of_a_slab_atom_Å": 0.1, "wavenumbers_cm-1": "61i 31 55 73 93 106 123 126 141 148 151 166 186 211 257 266 278 319 368 393 419 426 438 458 487 519 537 571 601 633 673 725 745 800 802 885 895 924 931 951 958 966 967 990 993 1007 1032 1109 1148 1180 1186 1194 1203 1267 1324 1365 1383 1399 1402 1409 1412 1425 1479 1569 1931 2894 2930 2995 3000 3001 3009 3014 3024 3031 3059 3076 3085 3106", "structure_Å": "Ir1 0.00 0.00 1.86; C2 -1.95 -0.27 2.69; H3 -1.76 -0.54 3.74; H4 -2.52 0.67 2.61; C5 -2.52 -1.39 1.89; H6 -3.72 -1.26 1.87; H7 -2.39 -2.38 2.34; C8 0.14 1.75 3.18; H9 -0.84 1.97 3.60; H10 0.62 2.58 2.66; C11 0.91 0.68 3.69; H12 0.54 0.08 4.52; H13 2.00 0.70 3.57; C14 0.94 -6.82 2.16; H15 0.19 -7.58 2.41; H16 1.86 -6.90 2.74; C17 0.40 -5.48 1.99; O18 -0.91 -5.37 1.71; C19 1.31 -4.35 2.20; H20 2.29 -4.75 2.49; C21 1.09 -3.04 2.86; C22 2.34 -2.42 3.45; H23 2.82 -1.79 2.68; H24 3.07 -3.18 3.76; H25 2.07 -1.79 4.30; O26 0.00 -2.46 2.93; Ir(s) -1.39 -1.38 0.07; Ir(s) -1.37 1.39 0.03; Ir(s) 1.36 -1.34 0.03; Ir(s) 1.37 1.37 0.04; Ir(s) -4.13 -1.36 0.06; Ir(s) 1.38 -6.88 0.07; Ir(s) -1.42 -6.88 0.04; Ir(s) -1.39 -4.06 0.04; Ir(s) 1.42 -4.05 0.07"}}, "notes": ["Whatever has over nine atoms other than H is in a wider cell than the rest. Each energy is taken against its own cell's clean slab."], "doubts": ["Some of these results are doubtful; see the notes after them."], "notes_on_the_results": {"doubts": ["Ir(C2H4)2* is 0.21 eV higher in rev-vdW-DF2 in the lowest pose found with no bond past the usual limit."]}, "run_times": ["a search for a fragment's poses with the learned potential PET-MAD (151 atoms): 1,606 s on 16 vCPUs (Intel Xeon).", "a search for a step's saddles with the learned potential PET-MAD (151 atoms): 2,724 s on 16 vCPUs (Intel Xeon).", "rev-vdW-DF2 search for a saddle and its ends in our DFT code, with the learned potential PET-MAD choosing the steps, 3 runs (151 atoms): 2,665 to 7,152 s each on 16 vCPUs (Intel Xeon).", "rev-vdW-DF2 relaxation of a slab in our DFT code (125 atoms): 186 s on 16 vCPUs (Intel Xeon).", "a run of our DFT code that needed more memory, 2 runs (125 to 151 atoms): 450 to 725 s each on 16 vCPUs (Intel Xeon).", "rev-vdW-DF2 single point on a slab in our DFT code, with a search for lower electronic states, 2 runs (125 to 151 atoms): 497 to 863 s each on 32 vCPUs (AMD EPYC, Intel Xeon).", "r²SCAN+rVV10 single point on a slab in our DFT code, with a search for lower electronic states, 2 runs (125 to 151 atoms): 405 to 2,517 s each on 16 vCPUs (AMD EPYC, Intel Xeon).", "optB88-vdW single point on a slab in our DFT code, with a search for lower electronic states, 2 runs (125 to 151 atoms): 155 to 393 s each on 16 vCPUs (AMD EPYC, Intel Xeon).", "RPBE single point on a slab in our DFT code, with a search for lower electronic states, 2 runs (125 to 151 atoms): 218 to 231 s each on 16 vCPUs (Intel Xeon).", "rev-vdW-DF2 single point on a slab in our DFT code, with a search for lower electronic states (125 atoms): 291 s on 16 vCPUs (Intel Xeon).", "searches for saddles and their ends with a learned potential, and not DFT (151 atoms): 19 s on one shared H100.", "rev-vdW-DF2 force constants of an adsorbate by finite differences in our DFT code, 5 runs (151 atoms): 1,157 to 3,330 s each on 16 vCPUs (AMD EPYC, Intel Xeon)."]}